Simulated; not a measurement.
{"reaction": "Ti(NHtBu)(NMe2)3 → Ti(NH2)(NMe2)3 + Me2C=CH2", "what": "Loss of an alkene from NHtBu in (tert-butylamido)tris(dimethylamido)titanium, in the gas", "ligands": {"NHtBu": "tert-butylamido", "NMe2": "dimethylamido", "NH2": "amido"}, "about": "Each species is calculated as one uncharged molecule in vacuum, in its lowest form found, whatever its form in a real solid, liquid or vapour. Molecules are chosen to fill series, and some have never been made.", "series": ["Loss of an alkene from NHtBu in M(NHtBu)(NMe2)3, in the gas", "Loss of an alkene from X in Ti(NMe2)3X, in the gas", "Loss of an alkene from NHtBu in Ti(NHtBu)Z3, in the gas"], "method": {"program": "The DFT code, in Gaussian basis sets, with all electrons and scalar relativity (X2C).", "structures": "Shapes, conformers and spins were searched with the learned potential OrbMol-v2. The lowest few of each spin were then relaxed in PBE0-D3(BJ), which also gave the harmonic vibrations. That used x2c-TZVPPall on C and H, and the energies' basis on other atoms.", "energies": "Single points on those structures, each with a search for lower electronic states, in x2c-TZVPPall (quadruple zeta from K on) with added diffuse functions, and with no counterpoise correction. Open shells are unrestricted, and so is a singlet where that lowers it. Each species has the spin that is lowest in ωB97M-V, which is the main method. ωB97M(2) is a double hybrid.", "CCSD(T)": "On restricted Hartree–Fock orbitals, in x2c-TZVPPall, plus MP2's change on going to x2c-QZVPPall with added diffuse functions. Hf to Hg instead have cc-pwCVTZ-PP and cc-pwCVQZ-PP, with core potentials. The valence is correlated, with any shells just under it, and the rest is frozen. It isn't extrapolated to a complete basis.", "thermal_terms": "An ideal gas at 1 bar, of rigid rotors with PBE0-D3(BJ)'s unscaled harmonic vibrations. The entropy of modes under about 100 cm⁻¹ is damped by Grimme's formula. Only one conformer counts, so entropies and free energies of floppy molecules are rough. All the methods share these terms, and the spin–orbit shift.", "charges_and_bond_orders": "Intrinsic charges and spin populations come from the DFT code's own form of intrinsic atomic orbitals, and bond orders are Wiberg–Mayer indices in similar orbitals.", "spin_orbit_coupling": "Only degenerate radicals' first-order lowering is counted, from their PBE0 orbitals, or for a free atom from the DFT code's built-in PBE atom."}, "check_against_measurements": "This kind of step is unchecked, as the check had no such case. On 16 measured enthalpies of reductive elimination (of H2, CH4, SiH4 or a halogen, mostly from groups 13 and 14), ωB97M-V is off by a mean of 11 kJ/mol (3.7%), and passes the marks that were set beforehand.", "check_of_the_search": "Of 139 random reactions that were searched again, with 2.5 times the effort and other random starts, 0 of 263 species and 2 of 32 saddles came out over 4 kJ/mol lower. The largest fall in a barrier was 41 kJ/mol (13%). The reaction enthalpies moved by a mean of 0.1 kJ/mol (0.04%). That leaves out 1 whose repeat hadn't ended.", "products_less_reactants": {"enthalpy_at_298_K_kJ_per_mol": {"ωB97M-V": 69.4, "PBE0-D3(BJ)": 76.4, "r²SCAN-D4": 69.2, "ωB97M(2)": 74.7, "CCSD(T)": 73.9}, "agreement": "The 5 values agree on its sign. They span 7 kJ/mol, or 10% of ωB97M-V's.", "its_parts_kJ_per_mol": {"ωB97M-V electronic energy": 80.3, "spin–orbit shift": 0.0, "PBE0-D3(BJ) zero-point energy": -14.6, "heating to 298 K": 3.6}, "PBE0-D3(BJ)_entropy_at_298_K_J_per_mol_K": 202, "ωB97M-V_Gibbs_energy_at_1_bar_kJ_per_mol": {"298 K": 9, "500 K": -33, "700 K": -76}, "D3(BJ)_dispersion's_part_of_PBE0's_value_kJ_per_mol": 24.9}, "barrier": {"path": "One step, in the reactant's spin, in which a hydrogen moves from the alkyl group's second carbon to the ligand's donor atom, whose bond to that group breaks. No other mechanism was searched, and one may be faster.", "search": "It's the lowest found in 48 tries with the learned potential OrbMol-v2, refined in PBE0-D3(BJ). Only the potential's own saddle, which lies close by, was followed downhill to both sides.", "check_against_measurements": "This kind of step is unchecked, as the check had no such case. A check on 9 measured activation energies (of β-hydride elimination from alkyls of B, Al and Ga, and of the decay of SiH4, Si2H6 and GeH4) missed its marks, as only 5 gave a saddle in PBE0. With ωB97M-V added for such saddles, 9 of the same cases give one, and ωB97M-V is off by a mean of 10 kJ/mol (6.3%), and most on Si2H6, whose saddle lies under its products. Its changes between like molecules are 83% off, and too few are clear for a verdict.", "from_the_separate_reactants_to_the_saddle_without_tunnelling": {"enthalpy_at_298_K_kJ_per_mol": {"ωB97M-V": 286.0, "PBE0-D3(BJ)": 275.1, "r²SCAN-D4": 268.2, "ωB97M(2)": 285.3, "CCSD(T)": 284.9}, "agreement": "The 5 values agree on its sign. They span 18 kJ/mol, or 6% of ωB97M-V's.", "its_parts_kJ_per_mol": {"ωB97M-V electronic energy": 300.6, "spin–orbit shift": 0.0, "PBE0-D3(BJ) zero-point energy": -14.3, "heating to 298 K": -0.3}, "PBE0-D3(BJ)_entropy_at_298_K_J_per_mol_K": -4, "ωB97M-V_Gibbs_energy_at_1_bar_kJ_per_mol": {"298 K": 287, "500 K": 288, "700 K": 289}, "D3(BJ)_dispersion's_part_of_PBE0's_value_kJ_per_mol": -2.3}, "saddle_in_PBE0-D3(BJ)": {"imaginary_wavenumber_cm⁻¹": 812, "breaking": [{"bond": "C–H", "length_Å": 1.742, "order": 0.27}, {"bond": "N–C", "length_Å": 1.562, "order": 0.85}], "forming": [{"bond": "N–H", "length_Å": 1.126, "order": 0.6}], "moving_hydrogen's_intrinsic_charge_e": 0.28, "centre's_intrinsic_charge_e": 1.31, "atoms_Å": "Ti 0.000 0.000 0.000; C -3.067 -0.260 1.691; C -3.073 0.975 0.811; C -4.159 0.897 -0.225; C -2.977 2.242 1.648; N -1.829 0.921 -0.132; H -2.176 -0.334 2.321; H -3.139 -1.159 1.079; H -3.939 -0.231 2.345; H -4.526 1.879 -0.534; H -2.583 0.565 -0.889; H -4.991 0.245 0.045; H -2.994 3.127 1.005; H -3.843 2.305 2.308; H -2.074 2.282 2.266; H -1.704 1.883 -0.446; C 0.713 0.842 2.622; N 1.143 0.832 1.244; C 2.404 1.497 1.051; H 0.574 1.865 2.996; H -0.241 0.320 2.741; H 1.444 0.344 3.273; H 2.705 1.454 0.005; H 3.195 1.024 1.648; H 2.354 2.552 1.354; C 0.884 1.528 -2.169; N 0.731 0.166 -1.717; C 1.069 -0.808 -2.719; H 0.632 2.237 -1.372; H 0.233 1.748 -3.025; H 1.920 1.739 -2.469; H 0.934 -1.817 -2.330; H 0.443 -0.698 -3.615; H 2.115 -0.705 -3.035; C 0.280 -2.619 1.492; N -0.238 -1.809 0.424; C -1.156 -2.514 -0.439; H 0.980 -2.047 2.102; H -0.526 -2.986 2.142; H 0.812 -3.497 1.103; H -1.578 -1.847 -1.199; H -0.660 -3.344 -0.960; H -2.001 -2.929 0.124"}}, "rates": {"method": "Transition-state theory for this one path, with no tunnelling or recrossing. It's capped where the step or its reverse would outrun the collisions of hard spheres 5 Å across. It's the forward rate alone, in the high-pressure limit, so a small molecule at a reactor's pressure can be far slower, and a surface far faster. The rates aren't checked against measurements, and an error of 10 kJ/mol changes one 8-fold at 300 °C. The methods share their entropies, whose error can be tenfold too, and isn't in the spread.", "200 °C": {"log10_of_the_rate_per_s": {"ωB97M-V": -18.8, "PBE0-D3(BJ)": -17.6, "r²SCAN-D4": -16.8, "ωB97M(2)": -18.7, "CCSD(T)": -18.7}, "spread_across_methods_in_powers_of_ten": 2.0, "in_ωB97M-V": {"set_by": "the saddle", "ΔH_kJ_per_mol": 286, "log10_of_the_prefactor_of_exp(−ΔH/RT)_per_s": 12.8}}, "300 °C": {"log10_of_the_rate_per_s": {"ωB97M-V": -13.2, "PBE0-D3(BJ)": -12.2, "r²SCAN-D4": -11.6, "ωB97M(2)": -13.1, "CCSD(T)": -13.1}, "spread_across_methods_in_powers_of_ten": 1.6, "in_ωB97M-V": {"set_by": "the saddle", "ΔH_kJ_per_mol": 286, "log10_of_the_prefactor_of_exp(−ΔH/RT)_per_s": 12.8}}, "400 °C": {"log10_of_the_rate_per_s": {"ωB97M-V": -9.3, "PBE0-D3(BJ)": -8.4, "r²SCAN-D4": -7.9, "ωB97M(2)": -9.2, "CCSD(T)": -9.2}, "spread_across_methods_in_powers_of_ten": 1.4, "in_ωB97M-V": {"set_by": "the saddle", "ΔH_kJ_per_mol": 286, "log10_of_the_prefactor_of_exp(−ΔH/RT)_per_s": 12.9}}}, "species": [{"species": "Ti(NHtBu)(NMe2)3", "name": "(tert-butylamido)tris(dimethylamido)titanium", "formula": "C10H28N4Ti", "spin": "singlet", "starts_relaxed": {"by the learned potential": 40, "by DFT, until clearly higher": 2}, "in_PBE0-D3(BJ)": {"bonds_to_the_centre": [{"ligand": "NHtBu", "count": 1, "distances_Å": {"Ti–N": 1.903}, "bond_order": 1.0, "relaxed_force_constant_N_per_m": 294, "ligand's_intrinsic_charge_e": -0.33}, {"ligand": "NMe2", "count": 1, "distances_Å": {"Ti–N": 1.892}, "bond_order": 0.99, "relaxed_force_constant_N_per_m": 308, "ligand's_intrinsic_charge_e": -0.31}, {"ligand": "NMe2", "count": 1, "distances_Å": {"Ti–N": 1.915}, "bond_order": 0.92, "relaxed_force_constant_N_per_m": 291, "ligand's_intrinsic_charge_e": -0.35}, {"ligand": "NMe2", "count": 1, "distances_Å": {"Ti–N": 1.904}, "bond_order": 0.96, "relaxed_force_constant_N_per_m": 292, "ligand's_intrinsic_charge_e": -0.33}], "angles_degrees": {"N–Ti–N": [106, 108, 109, 110, 111, 113]}, "centre's_charge_e": {"intrinsic": 1.33, "Bader": 2.12}, "dipole_moment_D": 0.35, "highest_filled_level_eV": -5.78, "orbital_gap_eV": 5.41, "zero_point_energy_kJ_per_mol": 1004.3, "entropy_at_298_K_J_per_mol_K": 652, "strongest_harmonic_infrared_bands_[cm⁻¹,km/mol]": [[992, 385], [1292, 151], [2963, 415], [2968, 336], [2996, 193]], "atoms_Å": "Ti 0.000 0.000 0.000; C -1.279 3.109 -0.634; C -2.329 2.057 -0.300; C -3.297 2.618 0.739; C -3.095 1.685 -1.570; N -1.668 0.881 0.248; H -0.582 2.725 -1.380; H -0.713 3.381 0.259; H -1.747 4.010 -1.035; H -4.059 1.877 0.997; H -2.762 2.889 1.651; H -3.809 3.506 0.361; H -3.845 0.920 -1.355; H -3.606 2.551 -2.000; H -2.404 1.285 -2.315; H -2.334 0.307 0.755; C 1.033 1.493 2.436; N 1.209 0.599 1.326; C 2.556 0.101 1.210; H 1.686 2.375 2.353; H 0.000 1.837 2.481; H 1.274 1.004 3.391; H 2.655 -0.561 0.343; H 2.858 -0.473 2.099; H 3.284 0.916 1.083; C 1.735 1.422 -1.951; N 0.745 0.403 -1.717; C 0.416 -0.306 -2.924; H 1.977 1.948 -1.026; H 1.383 2.170 -2.678; H 2.666 0.997 -2.355; H -0.324 -1.086 -2.737; H 0.002 0.367 -3.690; H 1.300 -0.792 -3.365; C 0.300 -2.797 1.092; N -0.355 -1.857 0.224; C -1.393 -2.467 -0.567; H 1.069 -2.303 1.686; H -0.411 -3.265 1.788; H 0.778 -3.610 0.525; H -1.912 -1.720 -1.175; H -0.998 -3.236 -1.247; H -2.149 -2.950 0.069"}}, {"species": "Ti(NH2)(NMe2)3", "name": "amidotris(dimethylamido)titanium", "formula": "C6H20N4Ti", "spin": "singlet", "starts_relaxed": {"by the learned potential": 32, "by DFT, until clearly higher": 2}, "in_PBE0-D3(BJ)": {"bonds_to_the_centre": [{"ligand": "NH2", "count": 1, "distances_Å": {"Ti–N": 1.921}, "bond_order": 0.94, "relaxed_force_constant_N_per_m": 284, "ligand's_intrinsic_charge_e": -0.41}, {"ligand": "NMe2", "count": 3, "distances_Å": {"Ti–N": 1.893}, "bond_order": 0.97, "relaxed_force_constant_N_per_m": 288, "ligand's_intrinsic_charge_e": -0.32}], "angles_degrees": {"N–Ti–N": [107, 108, 109, 110, 111, 113]}, "centre's_charge_e": {"intrinsic": 1.34, "Bader": 2.13}, "dipole_moment_D": 0.4, "highest_filled_level_eV": -5.87, "orbital_gap_eV": 5.51, "zero_point_energy_kJ_per_mol": 706.4, "entropy_at_298_K_J_per_mol_K": 564, "strongest_harmonic_infrared_bands_[cm⁻¹,km/mol]": [[385, 140], [673, 156], [991, 393], [2967, 659], [3000, 188]], "atoms_Å": "Ti 0.000 0.000 0.000; N -1.073 -0.536 1.501; H -1.841 -1.190 1.449; H -0.921 -0.291 2.469; C 2.997 -0.545 -0.139; N 1.844 0.104 0.417; C 2.149 0.953 1.539; H 3.734 0.186 -0.502; H 3.507 -1.177 0.603; H 2.710 -1.176 -0.981; H 1.244 1.448 1.911; H 2.583 0.391 2.378; H 2.858 1.748 1.267; C -0.748 -1.048 -2.751; N -0.274 -1.226 -1.406; C 0.036 -2.598 -1.088; H -0.971 0.002 -2.935; H 0.000 -1.375 -3.488; H -1.661 -1.633 -2.938; H 0.825 -2.999 -1.740; H 0.385 -2.688 -0.054; H -0.844 -3.249 -1.195; C -1.911 2.135 -0.619; N -0.536 1.703 -0.651; C 0.338 2.715 -1.183; H -2.286 2.356 -1.629; H -2.548 1.365 -0.182; H -2.033 3.049 -0.020; H 1.373 2.371 -1.175; H 0.282 3.647 -0.600; H 0.075 2.970 -2.220"}}, {"species": "Me2C=CH2", "name": "isobutene", "formula": "C4H8", "smiles": "C=C(C)C", "spin": "singlet"}], "run_times": ["search over shapes, conformers and spins, with the learned potential OrbMol-v2, 3 runs (12 to 43 atoms): 18 to 632 s each on 4 vCPUs (AMD EPYC, Intel Xeon).", "PBE0-D3(BJ) relaxations and vibrations, in the DFT code, 2 runs (31 to 43 atoms): 309 to 982 s each on 16 vCPUs (AMD EPYC).", "single points in four functionals, with PBE0's charges and bond orders, in the DFT code, 3 runs (31 to 43 atoms): 118 to 648 s each on 16 vCPUs (AMD EPYC).", "PBE0-D3(BJ) relaxations and vibrations, in the DFT code (12 atoms): 16 s on 4 vCPUs (AMD EPYC).", "single points in four functionals, with PBE0's charges and bond orders, in the DFT code (12 atoms): 53 s on 4 vCPUs (AMD EPYC).", "CCSD(T) in a triple-zeta basis, and MP2 in a quadruple-zeta one, in the DFT code (43 atoms): 211 s on one H100.", "CCSD(T) in a triple-zeta basis, and MP2 in a quadruple-zeta one, in the DFT code, 2 runs (31 to 43 atoms): 62 to 184 s each on one H200.", "CCSD(T) in a triple-zeta basis, and MP2 in a quadruple-zeta one, in the DFT code (12 atoms): 16 s on 8 vCPUs (AMD EPYC).", "search for the saddle point, with the learned potential OrbMol-v2 (43 atoms): 3,059 s on 4 vCPUs (AMD EPYC).", "PBE0-D3(BJ) saddle search and vibrations, in the DFT code (43 atoms): 407 s on 16 vCPUs (AMD EPYC)."]}